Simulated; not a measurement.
{"formula": "NaLaCdTe3", "space_group": "Cmcm", "property": "Bader charges", "method": {"name": "r²SCAN+rVV10, with Bader's analysis of the density", "program": "our DFT code", "known_error": "In our tests on over 100 crystals, our DFT code's and VASP's mean charges of an element differed by 0.01 e in the median, and by about 0.3 e at most, in perchlorates, where our DFT code's match a calculation with all the electrons."}, "notes": ["Sites are numbered by element in the order of the structure's list, and are given only where an element's atoms differ by 0.05 e or more.", "A Bader charge is not an oxidation state: in a salt it's usually smaller, and in an alloy it also counts how the atoms share the space.", "Our own script averages the atoms' charges, and gives any maximum of the density on a bond between two like atoms of a non-metal or metalloid to those atoms.", "The values leave out spin–orbit coupling.", "The remaining notes are on the crystal's structure and ground state.", "The gap in r²SCAN+rVV10 is typically 20 to 30% too narrow, by our tests.", "With spin–orbit coupling a gap in r²SCAN+rVV10 is usually too narrow, so it needn't be nearer the real one than the gap without."], "structure": {"cell": {"a": 4.524, "b": 14.689, "c": 12.138}, "sites": [["Na", "4c", 0, 0.2342, 0.25], ["La", "4a", 0, 0, 0], ["Cd", "4c", 0, 0.5267, 0.25], ["Te", "4c", 0, 0.9071, 0.25], ["Te", "8f", 0, 0.3554, 0.5689]], "relaxed_in": "r²SCAN+rVV10", "starting_structure": "a calculated one from the Open Quantum Materials Database"}, "values": {"mean_charges_e": {"Na": 0.88, "La": 1.73, "Cd": 0.42, "Te": -1.01}, "charges_of_unlike_sites_e": {"Te1": -0.97, "Te2": -1.03}, "mean_basin_volumes_Å3": {"Na": 11.5, "La": 23.4, "Cd": 22.6, "Te": 48.0}}, "ground_state": {"method": "r²SCAN+rVV10", "program": "our DFT code", "energy_above_hull_meV_per_atom": 56, "magnetic_order": "none"}, "run_times": {"this_property": ["Our DFT code, r²SCAN+rVV10 single point with Bader charges (12 atoms, 96 k-points): 64 s on 4 vCPUs (Intel Xeon)."]}}